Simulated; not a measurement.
{"formula": "NbNiCu", "space_group": "Immm", "property": "plasma frequency and Fermi velocity", "method": {"name": "r²SCAN", "program": "The DFT code and BoltzTraP2 26.3.1", "known_error": "In our tests on 28 metals, its plasma frequencies missed the measured ones by 13% in the median and were mostly too high, most of all in the magnets Fe and FeSn, at 1.7 and 2.6 times the measured."}, "notes": ["BoltzTraP2 interpolated the bands from 1106 irreducible k-points. The sums over the Fermi surface are at 300 K, without spin–orbit coupling. The plasma frequency is Drude's, unscreened. All electrons are taken to have one mean free path λ, which isn't calculated. Correlations that make electrons heavier are left out."], "structure": {"cell": {"a": 4.171, "b": 5.217, "c": 7.245}, "sites": [["Nb", "4g", 0, 0.2523, 0], ["Ni", "4i", 0, 0, 0.3326], ["Cu", "4j", 0.5, 0, 0.1661]], "relaxed_in": "r²SCAN", "starting_structure": "a calculated one from the Alexandria database"}, "values": {"plasma_frequency_eV": 5.44, "rms_fermi_velocity_1e5_m_per_s": 4.61, "resistivity_times_mean_free_path_1e-16_ohm_m2": 8.16, "lowest_plasma_frequency_eV": 5.14, "highest_plasma_frequency_eV": 5.98, "resistivity_times_mean_free_path_along_best_axis_1e-16_ohm_m2": 7.39, "resistivity_times_mean_free_path_along_worst_axis_1e-16_ohm_m2": 8.67}, "ground_state": {"method": "r²SCAN", "program": "dft", "energy_above_hull_meV_per_atom": 55, "magnetic_order": "none"}, "notes_on_the_results": {"notes": ["The plasma frequency is 5.98 eV along b, 5.14 along a and 5.14 along c, with a root mean square of 5.44. On their own k-mesh, these sums have 0.70 states per eV and atom at the Fermi level.", "The resistivity times λ is 7.39 × 10⁻¹⁶ Ω m² along b, 8.55 along c and 8.67 along a, with a harmonic mean of 8.16."]}, "run_times": {"this_property": ["r²SCAN single point with band energies, 3 runs (6 atoms, 576 k-points): from 20 s (bands at 188 k-points) to 24 s (bands at 320 k-points) on 4 vCPUs (Intel Xeon), summing to 68 s.", "r²SCAN single point with band energies, 2 runs (6 atoms, 576 k-points): 4 s (bands at 463 k-points) and 9 s (bands at 1,106 k-points) on 16 vCPUs (AMD EPYC).", "BoltzTraP2, band interpolation and Boltzmann transport, 3 runs (6 atoms, 5 bands): from 10 s (188 irreducible k-points) to 12 s (1,106 irreducible k-points) on 4 vCPUs (AMD EPYC), summing to 33 s.", "Together these used 10 vCPU-minutes."]}}